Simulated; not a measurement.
{"formula": "C5H5AgO4", "space_group": "C2/c", "property": "Bader charges", "method": {"name": "r²SCAN+rVV10, with Bader's analysis of the density", "program": "our DFT code", "known_error": "In our tests on over 100 crystals, our DFT code's and VASP's mean charges of an element differed by 0.01 e in the median, and by about 0.3 e at most, in perchlorates, where our DFT code's match a calculation with all the electrons."}, "notes": ["Sites are numbered by element in the order of the structure's list, and are given only where an element's atoms differ by 0.05 e or more.", "A Bader charge is not an oxidation state: in a salt it's usually smaller, and in an alloy it also counts how the atoms share the space.", "Our own script averages the atoms' charges, and gives any maximum of the density on a bond between two like atoms of a non-metal or metalloid to those atoms.", "The remaining notes are on the crystal's structure and ground state.", "r²SCAN+rVV10 puts Cu's and Ag's filled d levels too high, so such a compound's gap is typically 0.6 to 1.1 eV too narrow, and can close."], "values": {"mean_charges_e": {"Ag": 0.68, "H": 0.08, "C": 0.75, "O": -1.21}, "charges_of_unlike_sites_e": {"H1": 0.09, "H2": 0.06, "H3": 0.03, "H4": 0.1, "H5": 0.1, "C1": 1.73, "C2": 0.44, "C3": 0.01, "C4": 1.61, "C5": -0.03, "O1": -1.23, "O2": -1.22, "O3": -1.13, "O4": -1.25}, "mean_basin_volumes_Å3": {"Ag": 19.9, "H": 6.3, "C": 6.9, "O": 15.1}}, "structure": {"cell": {"a": 23.092, "b": 5.409, "c": 9.851, "beta": 104.58}, "sites": [["Ag", "8f", 0.0186, 0.2044, 0.4427], ["H", "8f", 0.0821, 0.4076, 0.2383], ["H", "8f", 0.1651, 0.4587, 0.982], ["H", "8f", 0.1878, 0.39, 0.3436], ["H", "8f", 0.1946, 0.06, 0.9118], ["H", "8f", 0.2444, 0.2377, 0.8403], ["C", "8f", 0.065, 0.2557, 0.8433], ["C", "8f", 0.1038, 0.4169, 0.7744], ["C", "8f", 0.1667, 0.4443, 0.8728], ["C", "8f", 0.1622, 0.1384, 0.6954], ["C", "8f", 0.1976, 0.2103, 0.8399], ["O", "8f", 0.0361, 0.3662, 0.9186], ["O", "8f", 0.0667, 0.0276, 0.8245], ["O", "8f", 0.1137, 0.2879, 0.654], ["O", "8f", 0.1723, -0.0216, 0.6194]], "relaxed_in": "r²SCAN+rVV10", "starting_structure": "a measured one from the Crystallography Open Database"}, "ground_state": {"method": "r²SCAN+rVV10", "program": "our DFT code", "energy_above_hull_meV_per_atom": 204, "magnetic_order": "none"}, "notes_on_the_results": {"notes": ["The remaining notes are on the crystal's structure and ground state.", "Its volume ends 7% smaller than in the measured structure from which it began. The calculation leaves out thermal and zero-point expansion."]}, "run_times": {"this_property": ["Our DFT code, r²SCAN+rVV10 single point with Bader charges (60 atoms, 80 k-points): 32 s on 16 vCPUs (AMD EPYC)."]}}